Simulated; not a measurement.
{"formula": "Y4SiI5", "space_group": "C2/m", "property": "plasma frequency and Fermi velocity", "method": {"name": "r²SCAN+rVV10", "program": "The DFT code and BoltzTraP2 26.3.1", "known_error": "In our tests on 28 metals, its plasma frequencies missed the measured ones by 13% in the median and were mostly too high, most of all in the magnets Fe and FeSn, at 1.7 and 2.6 times the measured."}, "notes": ["BoltzTraP2 interpolated the bands from 10969 irreducible k-points. The sums over the Fermi surface are at 300 K, without spin–orbit coupling. The plasma frequency is Drude's, unscreened. All electrons are taken to have one mean free path λ, which isn't calculated. Correlations that make electrons heavier are left out."], "values": {"plasma_frequency_eV": 1.88, "rms_fermi_velocity_1e5_m_per_s": 3.5, "resistivity_times_mean_free_path_1e-16_ohm_m2": 53.1, "lowest_plasma_frequency_eV": 0.76, "highest_plasma_frequency_eV": 3.02, "resistivity_times_mean_free_path_along_best_axis_1e-16_ohm_m2": 21.9, "resistivity_times_mean_free_path_along_worst_axis_1e-16_ohm_m2": 251}, "structure": {"cell": {"a": 18.84, "b": 4.172, "c": 8.661, "beta": 103.09}, "sites": [["Y", "4i", 0.1468, 0, 0.0757], ["Y", "4i", 0.4994, 0, 0.7885], ["Si", "2a", 0, 0, 0], ["I", "2c", 0, 0, 0.5], ["I", "4i", 0.328, 0, 0.1747], ["I", "4i", 0.331, 0, 0.6566]], "relaxed_in": "r²SCAN+rVV10", "starting_structure": "a calculated one, made by putting other elements into a structure from the Materials Project or the Crystallography Open Database and relaxing it with the learned potential PET-OMat"}, "ground_state": {"method": "r²SCAN+rVV10", "program": "dft", "energy_above_hull_meV_per_atom": 0, "magnetic_order": "none"}, "notes_on_the_results": {"notes": ["The plasma frequency is 3.02 eV along b, 0.97 at 15° from a and 0.76 at 15° from the normal to the ab plane, with a root mean square of 1.88. On their own k-mesh, these sums have 0.37 states per eV and atom at the Fermi level.", "The resistivity times λ is 21.9 × 10⁻¹⁶ Ω m² along b, 145 at 8° from a and 251 at 8° from the normal to the ab plane, with a harmonic mean of 53.1."]}, "run_times": {"this_property": ["r²SCAN+rVV10 single point with band energies, 16 runs (10 atoms, 160 k-points): from 17 s (bands at 69 k-points) to 2.2 min (bands at 2,194 k-points) on 16 vCPUs (Intel Xeon), summing to 17 min.", "BoltzTraP2, band interpolation and Boltzmann transport, 4 runs (10 atoms, 3 bands): from 3 s (69 irreducible k-points) to 7 s (1,352 irreducible k-points) on 4 vCPUs (AMD EPYC), summing to 16 s.", "BoltzTraP2, band interpolation and Boltzmann transport, 2 runs (10 atoms, 3 bands): 37 s (4,107 irreducible k-points) and 5.8 min (10,969 irreducible k-points) on 32 vCPUs (AMD EPYC).", "Together these used 8.0 vCPU-hours."]}}